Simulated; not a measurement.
{"formula": "Li4TiSnO6", "space_group": "C2", "property": "Bader charges", "method": {"name": "r²SCAN, with Bader's analysis of the density", "program": "our DFT code", "known_error": "In our tests on over 100 crystals, our DFT code's and VASP's mean charges of an element differed by 0.01 e in the median, and by about 0.3 e at most, in perchlorates, where our DFT code's match a calculation with all the electrons."}, "notes": ["A Bader charge is not an oxidation state: in a salt it's usually smaller, and in an alloy it also counts how the atoms share the space.", "Our own script averages the atoms' charges, and gives any maximum of the density on a bond between two like atoms of a non-metal or metalloid to those atoms.", "The values leave out spin–orbit coupling.", "The remaining notes are on the crystal's structure and ground state.", "In a wide-gap oxide of Ti, V, Nb, Ta, Mo or W, the gap in r²SCAN is typically 0 to 15% below the measured edge of absorption, by our tests."], "values": {"mean_charges_e": {"Li": 0.9, "Ti": 2.32, "Sn": 2.52, "O": -1.41}, "mean_basin_volumes_Å3": {"Li": 3.0, "Ti": 6.7, "Sn": 9.6, "O": 14.1}}, "structure": {"cell": {"a": 5.188, "b": 8.97, "c": 5.151, "beta": 109.72}, "sites": [["Li", "2a", 0, 0, 0], ["Li", "2a", 0, 0.3155, 0], ["Li", "2a", 0, 0.6757, 0], ["Li", "2b", 0, 0.1617, 0.5], ["Ti", "2b", 0, 0.8303, 0.5], ["Sn", "2b", 0, 0.495, 0.5], ["O", "4c", 0.2232, 0.6666, 0.7356], ["O", "4c", 0.2373, 0.8345, 0.2703], ["O", "4c", 0.2441, 0.9802, 0.7309]], "relaxed_in": "r²SCAN", "starting_structure": "a calculated one from the Open Quantum Materials Database"}, "ground_state": {"method": "r²SCAN", "program": "our DFT code", "energy_above_hull_meV_per_atom": 31, "magnetic_order": "none"}, "run_times": {"this_property": ["Our DFT code, r²SCAN single point with Bader charges (12 atoms, 7×7×7 k-mesh): 44 s on 4 vCPUs (Intel Xeon)."]}}